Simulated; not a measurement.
{"formula": "GaGeTe3", "space_group": "Cmc2_1", "property": "plasma frequency and Fermi velocity", "method": {"name": "r²SCAN+rVV10", "program": "The DFT code and BoltzTraP2 26.3.1", "known_error": "In our tests on 28 metals, its plasma frequencies missed the measured ones by 13% in the median and were mostly too high, most of all in the magnets Fe and FeSn, at 1.7 and 2.6 times the measured."}, "notes": ["BoltzTraP2 interpolated the bands from 924 irreducible k-points. The sums over the Fermi surface are at 300 K, without spin–orbit coupling. The plasma frequency is Drude's, unscreened. All electrons are taken to have one mean free path λ, which isn't calculated. Correlations that make electrons heavier are left out."], "values": {"plasma_frequency_eV": 2.2, "rms_fermi_velocity_1e5_m_per_s": 3.37, "resistivity_times_mean_free_path_1e-16_ohm_m2": 38.3, "lowest_plasma_frequency_eV": 1.72, "highest_plasma_frequency_eV": 2.6, "resistivity_times_mean_free_path_along_best_axis_1e-16_ohm_m2": 27.3, "resistivity_times_mean_free_path_along_worst_axis_1e-16_ohm_m2": 62.0}, "structure": {"cell": {"a": 4.066, "b": 21.226, "c": 6.875}, "sites": [["Ga", "4a", 0, 0.123, 0], ["Ge", "4a", 0, 0.3356, 0.0663], ["Te", "4a", 0, 0.0975, 0.3694], ["Te", "4a", 0, 0.2297, 0.8081], ["Te", "4a", 0, 0.4383, 0.3393]], "relaxed_in": "r²SCAN+rVV10", "starting_structure": "a calculated one from the Alexandria database"}, "ground_state": {"method": "r²SCAN+rVV10", "program": "dft", "energy_above_hull_meV_per_atom": 72, "magnetic_order": "none"}, "notes_on_the_results": {"notes": ["The plasma frequency is 2.60 eV along a, 2.19 along c and 1.72 along b, with a root mean square of 2.20. On their own k-mesh, these sums have 0.48 states per eV and atom at the Fermi level.", "The resistivity times λ is 27.3 × 10⁻¹⁶ Ω m² along a, 39.0 along c and 62.0 along b, with a harmonic mean of 38.3."]}, "run_times": {"this_property": ["r²SCAN+rVV10 single point with band energies, 7 runs (10 atoms, 144 k-points): from 15 s (bands at 62 k-points) to 62 s (bands at 924 k-points) on 16 vCPUs (AMD EPYC), summing to 4.5 min.", "BoltzTraP2, band interpolation and Boltzmann transport, 4 runs (10 atoms, 4 bands): from 2 s (62 irreducible k-points) to 6 s (924 irreducible k-points) on 4 vCPUs (AMD EPYC), summing to 14 s.", "Together these used 72 vCPU-minutes."]}}